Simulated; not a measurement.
{"formula": "BiFeO3", "space_group": "Pm", "property": "electric field gradients and quadrupole couplings", "method": {"name": "r²SCAN+U (U = 2.5 eV on Fe)", "program": "dft", "known_error": "In our tests on 74 crystals, none a known magnet or with a U, 83 quadrupole couplings lay typically 10% from the measured ones, but small ones can be far off, and in four salts with nearly degenerate d orbitals Fe's Mössbauer splittings were mostly 1.6 to 3 times too large."}, "notes": ["The gradients are for atoms at rest. Vzz is the tensor's principal value of largest size. A coupling is the size of eQVzz/h, for the isotope's tabulated quadrupole moment Q (Stone, IAEA, INDC(NDS)-0833, 2021, and for Bi arXiv:2503.19488). A site's number counts its element's sites in the structure's order. The gradients are calculated with harder PAW data than usual, which can change the gradients at elements other than Bi by about a tenth.", "Spin–orbit coupling is left out, which can move the gradients at and beside Bi. In our tests it moved some heavy elements' by next to nothing, and Bi's in Bi₂Se₃ by over half.", "The gradients are those of the magnetic state, whose order, uneven filling of the orbitals or slight distortion can give a site a gradient or an asymmetry that the structure's symmetry forbids. Where it makes a site's atoms differ, the largest is given. An NQR line leaves out the hyperfine field of that order, which would split it.", "The remaining notes are on the crystal's structure and ground state.", "In our tests on oxides, the gap in r²SCAN with a U missed measured ones by 0.5 eV on average, and was about as often too wide as too narrow.", "With spin–orbit coupling a gap in r²SCAN+U is usually too narrow, so it needn't be nearer the real one than the gap without.", "r²SCAN+U can choose the wrong magnetic order, or give one to a crystal that really has none."], "values": {"sites": {"Bi": {"Vzz_1e21_V_per_m2": -37.5, "asymmetry": 0.41, "Vzz_axis": "towards a neighbouring O", "isotope": "209Bi", "quadrupole_coupling_size_MHz": 383, "highest_NQR_line_MHz": 63.0}, "Fe": {"Vzz_1e21_V_per_m2": -3.0, "asymmetry": 0.46}, "O1": {"Vzz_1e21_V_per_m2": -3.47, "asymmetry": 0.6, "isotope": "17O", "quadrupole_coupling_size_MHz": 2.15, "highest_NQR_line_MHz": 0.606}, "O2": {"Vzz_1e21_V_per_m2": -2.18, "asymmetry": 0.4, "isotope": "17O", "quadrupole_coupling_size_MHz": 1.35, "highest_NQR_line_MHz": 0.392}, "O3": {"Vzz_1e21_V_per_m2": 1.08, "asymmetry": 0.27, "isotope": "17O", "quadrupole_coupling_size_MHz": 0.668, "highest_NQR_line_MHz": 0.198}}}, "structure": {"cell": {"a": 3.835, "b": 3.688, "c": 4.805, "beta": 93.86}, "sites": [["Bi", "1a", 0, 0, 0], ["Fe", "1b", 0.4257, 0.5, 0.5738], ["O", "1a", 0.4217, 0, 0.7187], ["O", "1b", 0.3695, 0.5, 0.1885], ["O", "1b", 0.9283, 0.5, 0.7025]], "relaxed_in": "r²SCAN+U (U = 2.5 eV on Fe)", "starting_structure": "a calculated one from the Alexandria database"}, "ground_state": {"method": "r²SCAN+U", "program": "dft", "energy_above_hull_meV_per_atom": 9, "magnetic_order": "antiferromagnetic"}, "notes_on_the_results": {"notes": ["By Löwdin's projections, Bi's p orbital along the axis of Vzz holds 0.62 electrons, and the two across it 0.53 each on average. These counts move charge from anions to cations, so they compare only between sites with like neighbours, and to about 0.03 electron. In our tests an imbalance of under 0.2 electron followed the gradient poorly.", "The remaining notes are on the crystal's structure and ground state.", "Another structure of this formula, a measured one (COD 2102909) in space group R3c, lies 5 meV per atom below the crystal."]}, "run_times": {"this_property": ["r²SCAN+U single point with electric field gradients (10 atoms, 288 k-points, spin-polarised, 800 eV cutoff): 32 s on 16 vCPUs (AMD EPYC).", "r²SCAN+U single point (10 atoms, 288 k-points, spin-polarised): 19 s on 16 vCPUs (AMD EPYC).", "Together these used 14 vCPU-minutes."]}}